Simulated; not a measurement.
{"formula": "BaMgS2", "space_group": "Pnma", "property": "spin–orbit splittings at the band edges", "method": {"name": "r²SCAN with spin–orbit coupling", "program": "dft", "known_error": "In our tests on 11 semiconductors with no atom heavier than tellurium, r²SCAN's split-off energies were typically 5% under the measured ones (in Carrier and Wei, arXiv:cond-mat/0403409), while its gaps are usually too narrow, and its spin splittings have had only one test against measurement (Sakano et al., arXiv:1205.3005)."}, "notes": ["The bands, and so the gap, were made self-consistent with spin–orbit coupling, with no atom moved.", "The crystal has an inversion, which with time reversal keeps every level twofold, so no band's spins are split.", "The remaining notes are on the crystal's structure and ground state.", "The gap in r²SCAN+rVV10 is typically 20 to 30% too narrow, by our tests."], "structure": {"cell": {"a": 7.192, "b": 4.126, "c": 14.019}, "sites": [["Ba", "4c", 0.1885, 0.25, 0.1308], ["Mg", "4c", 0.2917, 0.25, 0.8666], ["S", "4c", 0.0515, 0.25, 0.7421], ["S", "4c", 0.2543, 0.25, 0.4584]], "relaxed_in": "r²SCAN+rVV10", "starting_structure": "a calculated one from the Open Quantum Materials Database"}, "values": {"r²SCAN_gap_without_the_coupling_eV": 2.78, "r²SCAN_gap_with_the_coupling_eV": 2.77, "valence_top_at": "Γ", "conduction_bottom_at": "Γ", "valence_spin_splitting_meV": 0, "valence_spin_splitting_coefficient_α_eV_Å": 0, "conduction_spin_splitting_meV": 0, "conduction_spin_splitting_coefficient_α_eV_Å": 0}, "ground_state": {"method": "r²SCAN+rVV10", "program": "dft", "energy_above_hull_meV_per_atom": 19, "magnetic_order": "none"}, "notes_on_the_results": {"notes": ["Without the coupling, neither edge is a threefold level that lies clear of the other bands, so no split-off energy is given."]}, "run_times": {"this_property": ["r²SCAN single point, 2 runs (16 atoms): 11 s (24 k-points) and 24 s (96 k-points) on 4 vCPUs (AMD EPYC).", "r²SCAN single point with band energies (16 atoms, 24 k-points, bands at 44 k-points): 11 s on 16 vCPUs (AMD EPYC).", "r²SCAN single point with band energies (16 atoms, 24 k-points, bands at 4 k-points): 12 s on 4 vCPUs (AMD EPYC).", "r²SCAN+SOC single point with band energies (16 atoms, 24 k-points, with a search for the band edges over many further k-points): 24 s on 16 vCPUs (AMD EPYC).", "Together these used 12 vCPU-minutes."]}}